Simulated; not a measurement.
{"formula": "Tl6TeS2", "space_group": "P31m", "property": "spin–orbit splittings at the band edges", "method": {"name": "r²SCAN with spin–orbit coupling", "program": "dft", "known_error": "In our tests on 11 semiconductors with no atom heavier than tellurium, r²SCAN's split-off energies were typically 5% under the measured ones (in Carrier and Wei, arXiv:cond-mat/0403409), while its gaps are usually too narrow, and its spin splittings have had only one test against measurement (Sakano et al., arXiv:1205.3005)."}, "notes": ["The bands, and so the gap, were made self-consistent with spin–orbit coupling, with no atom moved.", "Coordinates of k are in the reciprocal axes of the conventional cell.", "The remaining notes are on the crystal's structure and ground state.", "Without spin–orbit coupling, a narrow gap in r²SCAN+rVV10 of a compound of Sb, Te, Hg or Tl can be too wide as well as too narrow.", "With spin–orbit coupling a gap in r²SCAN+rVV10 is usually too narrow, so it needn't be nearer the real one than the gap without."], "caution": "The crystal's structure or ground state is in some doubt; see the notes after the results.", "structure": {"cell": {"a": 7.201, "c": 6.153}, "sites": [["Tl", "3c", 0.2858, 0, 0], ["Tl", "3c", 0.5718, 0, 0.4592], ["Te", "1a", 0, 0, 0.5743], ["S", "2b", "1/3", "2/3", 0.782]], "relaxed_in": "r²SCAN+rVV10", "starting_structure": "a calculated one, made by putting other elements into a structure from the Materials Project or the Crystallography Open Database and relaxing it with the learned potential PET-OMat"}, "values": {"r²SCAN_gap_without_the_coupling_eV": 1.12, "r²SCAN_gap_with_the_coupling_eV": 0.91, "valence_top_at": "near k = (0.46, 0, 0.5)", "conduction_bottom_at": "near k = (0.12, −0.06, 0.02)", "valence_spin_splitting_meV": 72, "valence_spin_splitting_coefficient_α_eV_Å": 0.92, "conduction_spin_splitting_meV": 94}, "ground_state": {"method": "r²SCAN+rVV10", "program": "dft", "energy_above_hull_meV_per_atom": 7, "magnetic_order": "none"}, "notes_on_the_results": {"notes": ["Without the coupling, neither edge is a threefold level that lies clear of the other bands, so no split-off energy is given.", "Spins at the valence edge: the band's two branches lie 72 meV apart. The edge lies 0.042 Å⁻¹ from L, where time reversal makes them meet, and 19 meV higher than the band there. Near L they part by 2αk, with a linear coefficient α of 0.92 eV Å along [2 1 0], 0.18 roughly along [0 0 1], and next to nothing at right angles to both. The spins keep mostly to one axis, roughly along [0 3 1]. Their component along it makes up 98% of their squared length, with each direction of k weighted by its splitting squared. The points that are equivalent to it, or nearly, have other axes, and over them all the share is 49%. Rashba's pattern makes up 50% of the spins' squared length, with the same weights.", "Spins at the conduction edge: the band's two branches lie 94 meV apart. The edge lies 0.111 Å⁻¹ from Γ, where time reversal makes them meet, and 66 meV lower than the band there. The mean of the two branches is lower at the edge too, and without the coupling the edge already lies 0.08 Å⁻¹ from Γ. So it has been moved by something besides the splitting, and no linear coefficient describes it. Close to Γ the band's branches part by 2αk, with α of 0.61 eV Å across [0 0 1] and next to nothing along it, which doesn't count as the edge's.", "The remaining notes are on the crystal's structure and ground state.", "The crystal's relaxation moved far from the starting structure."]}, "run_times": {"this_property": ["r²SCAN single point, 2 runs (9 atoms): 7 s (4×4×4 k-mesh) and 10 s (150 k-points) on 4 vCPUs (AMD EPYC).", "r²SCAN single point with band energies, 4 runs (9 atoms, 4×4×4 k-mesh): from 9 s (bands at 21 k-points) to 31 s (bands at 49 k-points) on 4 vCPUs, summing to 74 s.", "r²SCAN single point with band energies (9 atoms, 4×4×4 k-mesh, bands at 91 k-points): 14 s on 16 vCPUs (Intel Xeon).", "r²SCAN+SOC single point with band energies (9 atoms, 4×4×4 k-mesh, with a search for the band edges over many further k-points): 16 s on 16 vCPUs (AMD EPYC).", "Together these used 14 vCPU-minutes."]}}